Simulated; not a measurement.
{"formula": "Ti2RuCu", "space_group": "P4/mmm", "property": "Bader charges", "method": {"name": "r²SCAN, with Bader's analysis of the density", "program": "our DFT code", "known_error": "In our tests on over 100 crystals, our DFT code's and VASP's mean charges of an element differed by 0.01 e in the median, and by about 0.3 e at most, in perchlorates, where our DFT code's match a calculation with all the electrons."}, "notes": ["A Bader charge is not an oxidation state: in a salt it's usually smaller, and in an alloy it also counts how the atoms share the space.", "Our own script averages the atoms' charges, and gives any maximum of the density on a bond between two like atoms of a non-metal or metalloid to those atoms.", "Electrons between the atoms, as in an electride, count as an atom's unless the density has a maximum there."], "values": {"mean_charges_e": {"Ti": 1.36, "Ru": -1.57, "Cu": -1.16}, "mean_basin_volumes_Å3": {"Ti": 10.0, "Ru": 20.4, "Cu": 17.0}}, "structure": {"cell": {"a": 3.076, "c": 6.056}, "sites": [["Ti", "2g", 0, 0, 0.2492], ["Ru", "1c", 0.5, 0.5, 0], ["Cu", "1d", 0.5, 0.5, 0.5]], "relaxed_in": "r²SCAN", "starting_structure": "a calculated one from the Alexandria database"}, "ground_state": {"method": "r²SCAN", "program": "our DFT code", "energy_above_hull_meV_per_atom": 64, "magnetic_order": "none"}, "run_times": {"this_property": ["Our DFT code, r²SCAN single point with Bader charges (4 atoms, 3,584 k-points): 26 s on 4 vCPUs (Intel Xeon)."]}}